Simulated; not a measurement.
{"series": "Sharp joins with Al-terminated RuAl(001)", "what_changes": "the other conductor, and with it the match of the lattices", "about": "These values are gathered from the members' own records, and the series may have further members that aren't given here. A pair of members is compared in the methods that have both. The methods disagree on it if two put it in opposite orders, each by more than any stated margin, and it's otherwise too close to tell if one is within that margin. Signs are counted likewise. A percentage is null where the mean size is within the margin. Agreement between methods doesn't show that they're right.", "quantities": [{"quantity": "the specific resistance at 300 K, in fΩ m²", "methods_and_checks": ["Landauer transmission at zero bias between perfect leads, by plane-wave DFT, with every method on one structure. The value is 1/G − (1/G₁ + 1/G₂)/2, where G₁ and G₂ are the ballistic conductances of the two leads alone. This method missed its lab check. On sharp joins of 27 pairs of elemental metals, the main method differed from the resistances measured in cold, mostly sputtered multilayers by a factor of 1.8 on average, with 16 too high, and several off by over threefold. A magnet counted by a quarter of the sum of its two spins' resistances. Without the 4 pairs that mix most in those samples the mean factor was 1.6. Where two pairs' measurements differ by over 75%, it ordered them rightly 83% of the time. Through a layer of h-BN it was many orders of magnitude under the one measurement, whose transferred sheet may not have been in clean contact. We found no usable measurement for a conducting liner, a residue or a compound's join."], "members": [{"member": "Cu(001)", "note": "13:10 cells of Cu:RuAl, with their closest rows 15° apart and strains of up to 1.7%. Other forms, in r²SCAN: 1.15 (0.02 J/m² higher).", "r²SCAN": 1.07, "PBEsol": 1.06, "LAK": 1.1}, {"member": "Mo(001)", "note": "2:2 cells of Mo:RuAl, with their closest rows 0° apart and strains of up to 2.8%.", "r²SCAN": 3.25, "PBEsol": 3.06, "LAK": 3.57}], "agreement": {"margin": 0.02, "all methods": {"on_each_member's_sign": {"agree": 2, "disagree": 0}, "on_each_pair's_order": {"agree": 1, "disagree": 0}}, "PBEsol against r²SCAN": {"on_each_member's_sign": {"agree": 2, "disagree": 0}, "on_each_pair's_order": {"agree": 1, "disagree": 0}, "mean_difference": -0.1, "mean_absolute_difference_as_percent_of_the_mean_size": 4.6, "mean_absolute_difference_in_changes_between_members_as_percent_of_their_mean_size": 8.3}, "LAK against r²SCAN": {"on_each_member's_sign": {"agree": 2, "disagree": 0}, "on_each_pair's_order": {"agree": 1, "disagree": 0}, "mean_difference": 0.175, "mean_absolute_difference_as_percent_of_the_mean_size": 8.1, "mean_absolute_difference_in_changes_between_members_as_percent_of_their_mean_size": 13.3}}}, {"quantity": "the work of adhesion (the least, where several interfaces were parted), in J/m²", "methods_and_checks": ["Plane-wave DFT, at 0 K, with the other methods as single points. Works of adhesion missed our lab check, on 12 similar pairs, nearly all with Cu. Clean cells at 0 K differed from the measurements, most of which were made hot, by 99% of their size on average (10 too high)."], "members": [{"member": "Cu(001)", "note": "13:10 cells of Cu:RuAl, with their closest rows 15° apart and strains of up to 1.7%.", "r²SCAN": 2.3, "PBEsol": 2.51, "RPBE": 1.79}, {"member": "Mo(001)", "note": "2:2 cells of Mo:RuAl, with their closest rows 0° apart and strains of up to 2.8%.", "r²SCAN": 4.12, "PBEsol": 4.42, "RPBE": 3.64}], "agreement": {"margin": 0.05, "all methods": {"on_each_member's_sign": {"agree": 2, "disagree": 0}, "on_each_pair's_order": {"agree": 1, "disagree": 0}}, "PBEsol against r²SCAN": {"on_each_member's_sign": {"agree": 2, "disagree": 0}, "on_each_pair's_order": {"agree": 1, "disagree": 0}, "mean_difference": 0.255, "mean_absolute_difference_as_percent_of_the_mean_size": 7.9, "mean_absolute_difference_in_changes_between_members_as_percent_of_their_mean_size": 4.9}, "RPBE against r²SCAN": {"on_each_member's_sign": {"agree": 2, "disagree": 0}, "on_each_pair's_order": {"agree": 1, "disagree": 0}, "mean_difference": -0.495, "mean_absolute_difference_as_percent_of_the_mean_size": 15.4, "mean_absolute_difference_in_changes_between_members_as_percent_of_their_mean_size": 1.6}}}]}